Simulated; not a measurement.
{"formula": "RbNa2TaSe4", "space_group": "I-42m", "property": "spin–orbit splittings at the band edges", "method": {"name": "r²SCAN with spin–orbit coupling", "program": "dft", "known_error": "In our tests on 11 semiconductors with no atom heavier than tellurium, r²SCAN's split-off energies were typically 5% under the measured ones (in Carrier and Wei, arXiv:cond-mat/0403409), while its gaps are usually too narrow, and its spin splittings have had only one test against measurement (Sakano et al., arXiv:1205.3005)."}, "notes": ["The bands, and so the gap, were made self-consistent with spin–orbit coupling, with no atom moved.", "Coordinates of k are in the reciprocal axes of the conventional cell.", "The remaining notes are on the crystal's structure and ground state.", "The gap in r²SCAN+rVV10 is typically 20 to 30% too narrow, by our tests."], "structure": {"cell": {"a": 7.515, "c": 8.763}, "sites": [["Rb", "2a", 0, 0, 0], ["Na", "4d", 0, 0.5, 0.25], ["Ta", "2b", 0, 0, 0.5], ["Se", "8i", 0.187, 0.187, 0.3462]], "relaxed_in": "r²SCAN+rVV10", "starting_structure": "a calculated one from the Alexandria database"}, "values": {"r²SCAN_gap_without_the_coupling_eV": 2.36, "r²SCAN_gap_with_the_coupling_eV": 2.29, "valence_top_at": "near k = (0.02, 0.02, 1)", "conduction_bottom_at": "near k = (0.02, 0.02, 1)", "valence_split_off_energy_eV": 0.2, "valence_spin_splitting_meV": 8, "valence_spin_splitting_coefficient_α_eV_Å": 0.16, "conduction_spin_splitting_meV": 0, "conduction_spin_splitting_coefficient_α_eV_Å": 0.05}, "ground_state": {"method": "r²SCAN+rVV10", "program": "dft", "energy_above_hull_meV_per_atom": 23, "magnetic_order": "none"}, "notes_on_the_results": {"notes": ["Without the coupling, the valence edge at the zone-boundary point k = (0, 0, 1) has three levels within 7.6 meV. With it, the second pair of levels there lies 13 meV lower than the first, and the third 202 meV lower. That fits one threefold level which the crystal field has split, with a split-off energy of 195 meV, though the levels' orbitals weren't examined.", "Without the coupling, the conduction edge isn't a threefold level that lies clear of the other bands, so it gets no split-off energy.", "Spins at the valence edge: the band's two branches lie 7.7 meV apart. The edge lies 0.025 Å⁻¹ from the zone-boundary point k = (0, 0, 1), where time reversal makes them meet, and 2.1 meV higher than the band there. Near that point they part by 2αk, with a linear coefficient α of 0.16 eV Å across [0 0 1] and next to nothing along it. The spins turn the opposite way to k as k goes round the point, in Dresselhaus's pattern. Their component along any one axis makes up at most 50% of their squared length, with each direction of k weighted by its splitting squared. Rashba's pattern makes up 0% of the spins' squared length, with the same weights.", "Spins at the conduction edge: the band's two branches lie within 1 meV of each other. Near the zone-boundary point k = (0, 0, 1) they part by 2αk, with a linear coefficient α of 0.05 eV Å across [0 0 1] and next to nothing along it. The spins turn the opposite way to k as k goes round the point, in Dresselhaus's pattern. Their component along any one axis makes up at most 50% of their squared length, with each direction of k weighted by its splitting squared. Rashba's pattern makes up 0% of the spins' squared length, with the same weights."]}, "run_times": {"this_property": ["r²SCAN single point, 2 runs (8 atoms): 10 s (45 k-points) and 23 s (192 k-points) on 4 vCPUs (Intel Xeon).", "r²SCAN single point with band energies, 2 runs (8 atoms, 45 k-points): 10 s (bands at 3 k-points) and 19 s (bands at 34 k-points) on 4 vCPUs (Intel Xeon).", "r²SCAN+SOC single point with band energies (8 atoms, 45 k-points, with a search for the band edges over many further k-points): 47 s on 16 vCPUs (Intel Xeon).", "Together these used 17 vCPU-minutes."]}}